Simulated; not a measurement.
{"formula": "YIrB4", "space_group": "Cmmm", "property": "Bader charges", "method": {"name": "r²SCAN, with Bader's analysis of the density", "program": "our DFT code", "known_error": "In our tests on over 100 crystals, our DFT code's and VASP's mean charges of an element differed by 0.01 e in the median, and by about 0.3 e at most, in perchlorates, where our DFT code's match a calculation with all the electrons."}, "notes": ["A Bader charge is not an oxidation state: in a salt it's usually smaller, and in an alloy it also counts how the atoms share the space.", "Our own script averages the atoms' charges, and gives any maximum of the density on a bond between two like atoms of a non-metal or metalloid to those atoms.", "Electrons between the atoms, as in an electride, count as an atom's unless the density has a maximum there.", "The values leave out spin–orbit coupling."], "structure": {"cell": {"a": 7.379, "b": 9.382, "c": 3.555}, "sites": [["Y", "4i", 0, 0.2024, 0], ["Ir", "4g", 0.3071, 0, 0], ["B", "4h", 0.1211, 0, 0.5], ["B", "4j", 0, 0.4087, 0.5], ["B", "8q", 0.2202, 0.3416, 0.5]], "relaxed_in": "r²SCAN", "starting_structure": "a calculated one, made by putting other elements into a structure from the Materials Project or the Crystallography Open Database and relaxing it with the learned potential PET-OMat"}, "values": {"mean_charges_e": {"Y": 1.82, "Ir": -0.39, "B": -0.36}, "mean_basin_volumes_Å3": {"Y": 12.4, "Ir": 16.1, "B": 8.3}}, "ground_state": {"method": "r²SCAN", "program": "our DFT code", "energy_above_hull_meV_per_atom": 49, "magnetic_order": "none"}, "notes_on_the_results": {"notes": ["The remaining notes are on the crystal's structure and ground state.", "The crystal lies 49 meV per atom above another structure of this formula, one built by analogy with a form of YNiB₄, in space group I4/mmm."]}, "run_times": {"this_property": ["Our DFT code, r²SCAN single point with Bader charges (12 atoms, 686 k-points): 42 s on 4 vCPUs (AMD EPYC)."]}}